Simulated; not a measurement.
{"material": "amorphous Zr₀.₈La₀.₂O₁.₉ on monolayer WSe₂", "family": "amorphous insulators on monolayer channels", "design": {"channel": "WSe2", "host": "Zr", "guest": "La", "share": 0.2, "nitrogen": 0}, "what": "one periodic stack of amorphous Zr₀.₈La₀.₂O₁.₉ and monolayer WSe₂, with two interfaces", "formula": "La8W12Zr32H8O80Se24", "method": "A stack is periodic, with one perfect trigonal prismatic sheet of 12 formula units between the two faces of a film of the insulator. The film was melted and quenched alone by the learned potential PET-MAD, with every mass set to 25 u, and four hydrogens on each face, which extra anions balance (two H₂O in an oxide). Restraints kept it within 21 Å, the anions apart, and each hydrogen on an anion near its face. That potential, with D3's dispersion, laid the sheet on the film and set the stack's height. Then r²SCAN+rVV10 relaxed its atoms for up to about eight steps at Γ, and r²SCAN at one other k-point lined up the sheet and the film's middle by the potentials at their atoms. The insulator's edges are medians over 6 cells of the glass alone, which PET-MAD quenched and r²SCAN relaxed. They are from PBE0 with 1/ε∞ of exact exchange, in one snapshot of PET-MAD's zero-point and 300 K vibrations. The sheet is cut from the 2H crystal, as r²SCAN+rVV10 relaxes that. Its edges are the free sheet's in HSE06, each moved as spin–orbit coupling moves r²SCAN's. The code is our DFT code, but for the crystal, the spin–orbit shifts and the glass's ε∞, which are VASP's.", "check_against_measurements": {"summary": "This method failed its check, against 20 barriers for holes by photoemission on MoS₂ and WS₂ of one or more layers. A change of insulator was 1.31 eV off (root mean square), where 0.5 was allowed and predicting no change gives 1.28. The values were 1.0 eV off, and the worst, one each of TiO₂ and ZnO, 2.5 eV. Three changes of channel on silica were 0.95 eV off, against 0.57. Six conduction edges by internal photoemission were from 0.4 eV too low to 1.4 eV too high. These figures are from before hydrogen was tethered to the anions in the melt. The channel's gap, which the barrier for electrons subtracts, is unchecked, as are the density, the permittivity and the bonds.", "properties": {}}, "caveats": ["The barriers rest on the dipoles of the film's faces, which the potential and the assumed amount of hydrogen set, and the standard errors leave that out. The potential feels no long-range field, and nothing keeps a film unpolarised. So a stack's barriers are for the film's middle, between faces whose own can differ by 2 eV. An insulator that is grown on a sheet may meet it quite differently, and its screening of the sheet's gap isn't included.", "A stack has a gap if r²SCAN gives it over 0.3 eV at its one k-point. The others are averaged in, and the mean is unsound if they are the majority.", "By our own rule, a cell is partly crystallised if its cations' strongest Bragg peak is over half a perfect crystal's. Glassy ones have 0.15 to 0.4 of it, and some lie between.", "The hybrid's gaps of these glasses can miss those of real films by about 2 eV either way. Silica's is 9.9 eV against a measured 8.9 (Afanas'ev and Stesmans, 2000).", "The quick quench leaves defects in some films, such as molecules of water, or silicon with under four anions."], "this_stack": {"electron_barrier_ev": 2.235, "hole_barrier_ev": 1.71, "r2scan_gap_at_one_k_point_ev": 2.258}, "mean_of_all_stacks": {"electron_barrier_ev": 1.833, "hole_barrier_ev": 2.112, "percent_with_a_gap": 100.0}, "partly_crystallised": false, "strongest_bragg_peak_of_the_cations": 0.484, "closest_pair_across_without_hydrogen": {"atoms": "Se–O", "angstrom": 3.03}, "hydrogens_on_no_anion": 0, "oxygens_with_two_or_more_hydrogens": 0, "quench_ps": 14.4, "structure_from_learned_potential": {"lattice_angstrom": [[11.424, 0.0, 0.0], [-5.712, 9.894, 0.0], [0.0, 0.0, 24.118]], "sites_fractional": [["W", 0.1878, 0.6637, 0.0632], ["Se", 0.8555, 0.329, 0.9931], ["Se", 0.8537, 0.3291, 0.1315], ["W", 0.3545, 0.9959, 0.0621], ["Se", 0.0227, 0.6642, 0.9933], ["Se", 0.0211, 0.6624, 0.1318], ["W", 0.1883, 0.1624, 0.0631], ["Se", 0.855, 0.8288, 0.9942], ["Se", 0.8559, 0.8294, 0.1325], ["W", 0.3543, 0.4944, 0.0642], ["Se", 0.0215, 0.1625, 0.9948], ["Se", 0.0216, 0.1623, 0.1323], ["W", 0.5208, 0.829, 0.0631], ["Se", 0.1878, 0.4956, 0.9958], ["Se", 0.1869, 0.496, 0.1325], ["W", 0.5212, 0.3297, 0.0622], ["Se", 0.1877, 0.9961, 0.9936], ["Se", 0.1893, 0.996, 0.1312], ["W", 0.6895, 0.6625, 0.0635], ["Se", 0.3542, 0.3299, 0.9939], ["Se", 0.3547, 0.3276, 0.1323], ["W", 0.8557, 0.9955, 0.0631], ["Se", 0.521, 0.6611, 0.996], ["Se", 0.5218, 0.6624, 0.1324], ["W", 0.6888, 0.163, 0.0619], ["Se", 0.3548, 0.8287, 0.9939], ["Se", 0.3551, 0.8306, 0.1318], ["W", 0.8566, 0.4966, 0.062], ["Se", 0.5215, 0.1629, 0.9931], ["Se", 0.5216, 0.1632, 0.1302], ["W", 0.0221, 0.8295, 0.0629], ["Se", 0.6887, 0.4968, 0.9936], ["Se", 0.6901, 0.4949, 0.1307], ["W", 0.0202, 0.3283, 0.0634], ["Se", 0.6878, 0.9941, 0.9939], ["Se", 0.6889, 0.996, 0.1306], ["Zr", 0.216, 0.5123, 0.5356], ["O", 0.0872, 0.949, 0.2547], ["O", 0.3207, 0.8383, 0.6565], ["Zr", 0.1266, 0.6771, 0.6429], ["Zr", 0.8291, 0.6426, 0.7187], ["O", 0.5432, 0.9574, 0.4499], ["Zr", 0.122, 0.7492, 0.8042], ["Zr", 0.0072, 0.0906, 0.5162], ["O", 0.3458, 0.3372, 0.4327], ["O", 0.735, 0.3482, 0.3017], ["Zr", 0.4877, 0.0196, 0.6266], ["O", 0.1404, 0.4305, 0.4555], ["Zr", 0.6172, 0.7623, 0.8188], ["O", 0.0031, 0.2617, 0.5448], ["O", 0.4229, 0.2029, 0.7874], ["O", 0.4167, 0.6545, 0.675], ["Zr", 0.9267, 0.3397, 0.4729], ["O", 0.6088, 0.9133, 0.7823], ["O", 0.163, 0.9848, 0.6703], ["O", 0.426, 0.7063, 0.4064], ["O", 0.0625, 0.0368, 0.4393], ["O", 0.5555, 0.8823, 0.3259], ["O", 0.8707, 0.0883, 0.6612], ["O", 0.5929, 0.0634, 0.2443], ["O", 0.9617, 0.7336, 0.4767], ["O", 0.1746, 0.664, 0.8584], ["O", 0.3096, 0.8956, 0.7699], ["O", 0.7023, 0.5601, 0.6383], ["O", 0.6784, 0.4326, 0.7293], ["O", 0.1158, 0.3727, 0.7227], ["O", 0.8318, 0.1597, 0.338], ["O", 0.2794, 0.3696, 0.8175], ["O", 0.108, 0.7737, 0.5739], ["O", 0.4463, 0.3044, 0.5912], ["O", 0.1873, 0.225, 0.6541], ["La", 0.8856, 0.2815, 0.6202], ["Zr", 0.8942, 0.8259, 0.4246], ["O", 0.455, 0.4476, 0.6861], ["O", 0.9696, 0.833, 0.7537], ["Zr", 0.586, 0.3533, 0.6548], ["O", 0.2213, 0.1713, 0.5227], ["O", 0.5337, 0.5685, 0.8651], ["O", 0.4169, 0.5416, 0.3347], ["O", 0.1684, 0.6488, 0.731], ["Zr", 0.4329, 0.392, 0.5187], ["O", 0.8995, 0.4366, 0.4117], ["O", 0.4755, 0.2352, 0.476], ["Zr", 0.1067, 0.2487, 0.7866], ["La", 0.6928, 0.435, 0.4368], ["O", 0.9067, 0.0399, 0.7628], ["O", 0.5806, 0.9967, 0.5606], ["Zr", 0.921, 0.8198, 0.2935], ["O", 0.5666, 0.4139, 0.3565], ["O", 0.0301, 0.129, 0.8609], ["O", 0.1546, 0.3102, 0.3544], ["O", 0.2705, 0.8203, 0.3174], ["Zr", 0.7084, 0.5107, 0.2985], ["Zr", 0.9896, 0.9937, 0.6846], ["O", 0.055, 0.8408, 0.3548], ["Zr", 0.2576, 0.1195, 0.6057], ["O", 0.1021, 0.8821, 0.8519], ["Zr", 0.978, 0.1424, 0.3731], ["Zr", 0.1389, 0.7291, 0.4972], ["Zr", 0.3865, 0.8635, 0.3921], ["O", 0.3022, 0.71, 0.5257], ["O", 0.658, 0.231, 0.6294], ["O", 0.0281, 0.522, 0.5209], ["Zr", 0.5823, 0.7226, 0.3483], ["O", 0.419, 0.1443, 0.6732], ["Zr", 0.2984, 0.0583, 0.7416], ["O", 0.9068, 0.6421, 0.271], ["O", 0.5718, 0.954, 0.6858], ["O", 0.2604, 0.1159, 0.3598], ["Zr", 0.2788, 0.1217, 0.4431], ["O", 0.7956, 0.8268, 0.8544], ["Zr", 0.6594, 0.1527, 0.3176], ["La", 0.5009, 0.4229, 0.7846], ["O", 0.6608, 0.6684, 0.7505], ["La", 0.3616, 0.3205, 0.3095], ["Zr", 0.5977, 0.6651, 0.6596], ["O", 0.9453, 0.4749, 0.6694], ["O", 0.4089, 0.6584, 0.7864], ["O", 0.3947, 0.546, 0.4885], ["O", 0.8249, 0.2528, 0.7397], ["O", 0.3768, 0.0457, 0.5658], ["O", 0.3731, 0.1392, 0.257], ["O", 0.7263, 0.2555, 0.4943], ["O", 0.6265, 0.5159, 0.5088], ["Zr", 0.9832, 0.4498, 0.7459], ["Zr", 0.976, 0.9365, 0.823], ["O", 0.3089, 0.9603, 0.4555], ["Zr", 0.2711, 0.4293, 0.6601], ["O", 0.8899, 0.9402, 0.351], ["O", 0.0352, 0.376, 0.8259], ["O", 0.7024, 0.7052, 0.2895], ["La", 0.8706, 0.7493, 0.5747], ["La", 0.0304, 0.6176, 0.3503], ["O", 0.5047, 0.7815, 0.8862], ["O", 0.9329, 0.5855, 0.7795], ["O", 0.6292, 0.7282, 0.5834], ["Zr", 0.4021, 0.7892, 0.7291], ["O", 0.5471, 0.4471, 0.2428], ["O", 0.8224, 0.6317, 0.3735], ["Zr", 0.7532, 0.0594, 0.7295], ["O", 0.9207, 0.161, 0.4483], ["O", 0.1441, 0.0976, 0.7623], ["O", 0.3193, 0.4363, 0.5792], ["O", 0.848, 0.8956, 0.5006], ["O", 0.1916, 0.7087, 0.4175], ["La", 0.2951, 0.5616, 0.8665], ["O", 0.0222, 0.0014, 0.5901], ["O", 0.9698, 0.7053, 0.6605], ["O", 0.4826, 0.0653, 0.3579], ["Zr", 0.3047, 0.4834, 0.4103], ["Zr", 0.5254, 0.0864, 0.5003], ["O", 0.6841, 0.7494, 0.4182], ["La", 0.5689, 0.7887, 0.5], ["Zr", 0.2391, 0.9734, 0.3053], ["O", 0.8144, 0.8161, 0.6688], ["O", 0.1608, 0.5153, 0.6187], ["H", 0.5468, 0.5216, 0.2242], ["H", 0.533, 0.8951, 0.2883], ["H", 0.6493, 0.0694, 0.2135], ["H", 0.4373, 0.1433, 0.23], ["H", 0.9705, 0.3438, 0.8556], ["H", 0.5851, 0.5826, 0.8986], ["H", 0.0708, 0.1573, 0.8971], ["H", 0.4927, 0.8584, 0.8812]]}, "structure_after_r2scan": {"lattice_angstrom": [[11.424, 0.0, 0.0], [-5.712, 9.894, 0.0], [0.0, 0.0, 24.118]], "sites_fractional": [["W", 0.2271, 0.6881, 0.0643], ["Se", 0.8938, 0.3528, 0.9945], ["Se", 0.8934, 0.3528, 0.1338], ["W", 0.3933, 0.02, 0.064], ["Se", 0.0611, 0.6872, 0.9943], ["Se", 0.0607, 0.6866, 0.134], ["W", 0.227, 0.185, 0.0637], ["Se", 0.8942, 0.8524, 0.9947], ["Se", 0.8944, 0.8526, 0.1341], ["W", 0.3944, 0.5188, 0.0643], ["Se", 0.0599, 0.1857, 0.9956], ["Se", 0.0606, 0.1856, 0.1334], ["W", 0.5593, 0.8522, 0.0644], ["Se", 0.2269, 0.52, 0.9961], ["Se", 0.2271, 0.5199, 0.1333], ["W", 0.5604, 0.3536, 0.0635], ["Se", 0.2265, 0.0184, 0.9941], ["Se", 0.227, 0.0192, 0.1333], ["W", 0.7284, 0.6866, 0.0647], ["Se", 0.3933, 0.3525, 0.9942], ["Se", 0.3922, 0.3507, 0.1327], ["W", 0.8936, 0.0181, 0.0642], ["Se", 0.562, 0.6865, 0.996], ["Se", 0.5604, 0.6856, 0.1339], ["W", 0.7273, 0.1868, 0.0639], ["Se", 0.3938, 0.8538, 0.9951], ["Se", 0.3934, 0.854, 0.1339], ["W", 0.8954, 0.5201, 0.0639], ["Se", 0.5605, 0.1865, 0.9945], ["Se", 0.5603, 0.188, 0.1327], ["W", 0.0606, 0.8526, 0.0642], ["Se", 0.7284, 0.5208, 0.9947], ["Se", 0.7284, 0.5188, 0.133], ["W", 0.0591, 0.3522, 0.0645], ["Se", 0.7262, 0.0183, 0.9948], ["Se", 0.7276, 0.0193, 0.1326], ["Zr", 0.1847, 0.4692, 0.541], ["O", 0.0863, 0.9429, 0.2539], ["O", 0.2997, 0.8196, 0.6465], ["Zr", 0.1089, 0.6605, 0.6285], ["Zr", 0.8273, 0.6385, 0.7146], ["O", 0.5358, 0.9511, 0.4476], ["Zr", 0.108, 0.7447, 0.8037], ["Zr", 0.999, 0.0759, 0.5174], ["O", 0.333, 0.3374, 0.4315], ["O", 0.7179, 0.3462, 0.3154], ["Zr", 0.4775, 0.0086, 0.6244], ["O", 0.1185, 0.4385, 0.4555], ["Zr", 0.6143, 0.7632, 0.8184], ["O", 0.0036, 0.2523, 0.5427], ["O", 0.4345, 0.1985, 0.7847], ["O", 0.3987, 0.6358, 0.6733], ["Zr", 0.9023, 0.3152, 0.4716], ["O", 0.6503, 0.9388, 0.7929], ["O", 0.1585, 0.9818, 0.6712], ["O", 0.4121, 0.6984, 0.4097], ["O", 0.0534, 0.0214, 0.441], ["O", 0.5455, 0.8734, 0.3278], ["O", 0.8519, 0.0695, 0.6558], ["O", 0.6118, 0.0737, 0.2468], ["O", 0.9085, 0.6927, 0.4726], ["O", 0.1638, 0.6585, 0.8562], ["O", 0.2922, 0.8849, 0.7667], ["O", 0.6911, 0.5493, 0.637], ["O", 0.6778, 0.4283, 0.7278], ["O", 0.1012, 0.3625, 0.7221], ["O", 0.8257, 0.1701, 0.3489], ["O", 0.2775, 0.3715, 0.8095], ["O", 0.0499, 0.7278, 0.5611], ["O", 0.442, 0.2994, 0.5909], ["O", 0.1738, 0.2119, 0.6569], ["La", 0.8819, 0.2775, 0.6211], ["Zr", 0.8811, 0.8181, 0.4234], ["O", 0.4476, 0.4347, 0.6886], ["O", 0.962, 0.8277, 0.7527], ["Zr", 0.5781, 0.3418, 0.6559], ["O", 0.2136, 0.1696, 0.5226], ["O", 0.5238, 0.563, 0.8645], ["O", 0.3871, 0.5388, 0.3332], ["O", 0.1568, 0.6348, 0.7282], ["Zr", 0.4243, 0.3883, 0.5203], ["O", 0.9184, 0.4766, 0.4272], ["O", 0.4678, 0.2428, 0.4769], ["Zr", 0.0975, 0.2402, 0.785], ["La", 0.6909, 0.4494, 0.4369], ["O", 0.9143, 0.0427, 0.7555], ["O", 0.5631, 0.9839, 0.5568], ["Zr", 0.9172, 0.819, 0.2926], ["O", 0.5616, 0.4478, 0.3577], ["O", 0.0133, 0.1236, 0.8594], ["O", 0.1417, 0.307, 0.3564], ["O", 0.2562, 0.8092, 0.3188], ["Zr", 0.7028, 0.514, 0.2981], ["Zr", 0.9781, 0.9806, 0.6818], ["O", 0.0532, 0.8425, 0.3538], ["Zr", 0.2514, 0.1142, 0.6066], ["O", 0.0878, 0.8723, 0.8536], ["Zr", 0.9704, 0.1359, 0.3738], ["Zr", 0.0583, 0.6375, 0.4907], ["Zr", 0.3749, 0.8586, 0.3942], ["O", 0.2215, 0.6569, 0.5387], ["O", 0.6476, 0.2188, 0.6256], ["O", 0.9596, 0.4511, 0.5354], ["Zr", 0.5653, 0.7075, 0.3468], ["O", 0.4112, 0.1351, 0.6707], ["Zr", 0.295, 0.0561, 0.7422], ["O", 0.8993, 0.6388, 0.2682], ["O", 0.547, 0.9417, 0.691], ["O", 0.2487, 0.1169, 0.3589], ["Zr", 0.2713, 0.1266, 0.4425], ["O", 0.7906, 0.8132, 0.8541], ["Zr", 0.65, 0.1494, 0.3232], ["La", 0.504, 0.4174, 0.787], ["O", 0.6504, 0.6617, 0.7491], ["La", 0.3533, 0.3244, 0.312], ["Zr", 0.5833, 0.6493, 0.6619], ["O", 0.9296, 0.4747, 0.6673], ["O", 0.411, 0.6758, 0.7838], ["O", 0.3688, 0.5347, 0.4925], ["O", 0.8192, 0.2463, 0.7329], ["O", 0.3653, 0.0394, 0.5646], ["O", 0.3648, 0.1446, 0.2566], ["O", 0.7021, 0.2399, 0.476], ["O", 0.6155, 0.5229, 0.5088], ["Zr", 0.973, 0.4446, 0.7432], ["Zr", 0.9685, 0.932, 0.8222], ["O", 0.326, 0.9843, 0.4477], ["Zr", 0.26, 0.4158, 0.6643], ["O", 0.8846, 0.9395, 0.3491], ["O", 0.0272, 0.371, 0.8236], ["O", 0.6937, 0.7049, 0.2881], ["La", 0.8435, 0.7322, 0.5724], ["La", 0.0314, 0.6248, 0.3471], ["O", 0.4979, 0.7743, 0.887], ["O", 0.9246, 0.5804, 0.7779], ["O", 0.6101, 0.7191, 0.5855], ["Zr", 0.3639, 0.7653, 0.7219], ["O", 0.5421, 0.4452, 0.2421], ["O", 0.8216, 0.6405, 0.3675], ["Zr", 0.7438, 0.0513, 0.7266], ["O", 0.9144, 0.1458, 0.4502], ["O", 0.1498, 0.0947, 0.7699], ["O", 0.311, 0.4235, 0.5832], ["O", 0.8317, 0.8844, 0.5003], ["O", 0.1795, 0.7161, 0.423], ["La", 0.2877, 0.5594, 0.8596], ["O", 0.017, 0.9891, 0.5891], ["O", 0.9733, 0.7105, 0.6583], ["O", 0.4596, 0.052, 0.3503], ["Zr", 0.2862, 0.4825, 0.4125], ["Zr", 0.5076, 0.0799, 0.4966], ["O", 0.6733, 0.7427, 0.416], ["La", 0.5654, 0.7809, 0.5002], ["Zr", 0.2396, 0.9748, 0.3063], ["O", 0.8023, 0.8026, 0.6675], ["O", 0.1352, 0.4799, 0.6227], ["H", 0.5448, 0.5228, 0.2247], ["H", 0.5321, 0.8931, 0.2899], ["H", 0.6783, 0.0833, 0.2197], ["H", 0.4402, 0.1618, 0.2333], ["H", 0.9631, 0.3392, 0.8537], ["H", 0.5773, 0.5907, 0.898], ["H", 0.0414, 0.1512, 0.8971], ["H", 0.4908, 0.8546, 0.8826]]}, "definitions": "The barrier for holes is the channel's valence edge less the insulator's, and that for electrons is the insulator's conduction edge less the channel's. By our own rule, the glass's valence edge passes over one filled level for every 20 anions, which in oxides usually puts it 0.2 to 0.7 eV under the highest, and with nitrogen can put it further. Its conduction edge passes over up to as many empty levels that are spread over fewer than ten atoms.", "run_times": ["r²SCAN and HSE06 on the channel in our DFT code, 2 runs (3 to 12 atoms): 24 to 45 s each on 16 vCPUs (AMD EPYC, Intel Xeon).", "melt, quench and vibrations of the glass with PET-MAD, 6 runs (87 atoms): 1,608 to 2,473 s each on 4 vCPUs (AMD EPYC).", "r²SCAN relaxation of the glass in our DFT code, 6 runs (87 atoms): 138 to 310 s each on 16 vCPUs (AMD EPYC, Intel Xeon).", "levels of the glass in our DFT code, once with HSE06 and twice with dielectric-dependent PBE0, 6 runs (87 atoms): 218 to 367 s each on 16 vCPUs (AMD EPYC, Intel Xeon).", "melt and quench of the film with PET-MAD, 16 runs (128 atoms): 1,091 to 3,009 s each on 4 vCPUs (AMD EPYC, Intel Xeon).", "relaxation of the sheet on the film with PET-MAD and D3, 16 runs (164 atoms): 235 to 775 s each on 4 vCPUs (AMD EPYC, Intel Xeon).", "r²SCAN+rVV10 relaxation of the stack in our DFT code, 16 runs (164 atoms): 88 to 210 s each on 16 vCPUs (AMD EPYC, Intel Xeon)."]}